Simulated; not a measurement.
{"formula": "Rb3Cu2CoF9", "space_group": "Cm", "property": "relaxed structure and formation energy", "method": {"name": "r²SCAN+U (U = 2.3 eV on Co)", "program": "dft", "known_error": "On oxides and halides with a U in our tests, it missed measured formation enthalpies by 0.03 eV per atom and volumes by 1% on average. Its competing phases and elements may have used any of our builds. Put on one zero, their energies agreed within 0.13 meV per atom in nine of ten, but about one magnetic run in fifty ended in another state."}, "notes": ["A learned potential took the relaxation's first steps, and DFT finished it. No distortion of lower symmetry was looked for, except any that an order of spins or orbitals brings, so the crystal may be unstable against one.", "The hull is built from a list of measured and predicted phases of these elements, in the same method. Most of those were relaxed by a learned potential and then loosely by DFT, which in a few left the potential's cell as it was.", "The energies of the metals with a U, and of O₂, F₂ and Cl₂, each have a shift that is fitted to measured formation enthalpies.", "In our tests on fluorides of Cr and Co, the method favoured the metal's higher valence by about 0.2 eV per metal atom, which bears on the energy above the hull.", "A label such as Rb1 counts that element's sites, in the structure's order.", "The formation energy is relative to bcc Rb, fcc Cu, Co's fitted energy and F₂'s fitted energy.", "Our list of phases has no other structure of this formula, so none was compared.", "r²SCAN+U can choose the wrong magnetic order, or give one to a crystal that really has none.", "With a U, an order of the d orbitals can distort a crystal far more than it really does."], "caution": "Some of these results are doubtful; see the notes after them.", "values": {"formation_energy_eV_per_atom": -2.47, "energy_above_hull_meV_per_atom": 18, "band_gap_eV": 0.68, "gap_is_direct": false, "least_direct_gap_eV": 0.71, "density_g_per_cm3": 4.87, "volume_Å3_per_atom": 13.94, "magnetic_order": "ferrimagnetic", "kind_of_order_is_decided_in_this_method": true, "net_moment_μB_per_formula_unit": 1.0, "dimensions_of_bonding": 3, "is_polar": true, "nearest_neighbours_Å": {"Cu–F": 1.87, "Co–F": 1.99, "Rb–F": 2.81}, "neighbours": {"Rb1, Rb2 and Rb3": "12 F at 2.81 to 2.97 Å [RbF₁₂ cuboctahedron]", "Cu1": "6 F (4 at 1.94 to 1.96 and 2 at 2.22 to 2.36 Å) [CuF₆ octahedron, uneven bonds]", "Cu2": "6 F at 1.87 to 2.15 Å [CuF₆ octahedron, uneven bonds]", "Co": "6 F at 1.99 to 2.15 Å [CoF₆ octahedron]", "F1 and F4": "1 Co at 1.99 to 2.02 Å, 1 Cu at 2.09 to 2.22 Å (Co–F–Cu 177 to 178°) and 4 Rb at 2.81 to 2.95 Å", "F2": "2 Cu at 1.87 and 2.36 Å (177° apart) and 4 Rb (1 at 2.81, 2 at 2.90 and 1 at 2.97 Å)", "F3 and F6": "1 Cu at 1.93 to 1.96 Å, 1 Co at 2.11 to 2.15 Å (Cu–F–Co 178 to 179°) and 4 Rb at 2.89 to 2.97 Å", "F5": "2 Cu at 1.94 and 2.15 Å (177° apart) and 4 Rb at 2.87 to 2.97 Å"}, "shortest_distances_of_other_pairs_Å": {"Rb–Cu": 3.52, "Rb–Co": 3.55}, "lowest_mixture_of_other_formulas": [{"formula": "RbCuF3", "space_group": "I4/mcm", "share_of_atoms": 0.667, "formation_energy_eV_per_atom": -2.392, "structure_is_from": "the Materials Project"}, {"formula": "RbCoF3", "space_group": "Pm-3m", "share_of_atoms": 0.333, "formation_energy_eV_per_atom": -2.68, "structure_is_by_analogy": true}], "energy_above_that_mixture_meV_per_atom": 18}, "structure": {"cell": {"a": 10.147, "b": 5.774, "c": 7.141, "beta": 91.18}, "sites": [["Rb", "2a", 0, 0, 0], ["Rb", "2a", 0.3277, 0, 0.6676], ["Rb", "2a", 0.6584, 0, 0.3312], ["Cu", "2a", 0.3289, 0, 0.1678], ["Cu", "2a", 0.6668, 0, 0.8305], ["Co", "2a", 0.9914, 0, 0.501], ["F", "2a", 0.1475, 0, 0.3372], ["F", "2a", 0.5202, 0, 0.9858], ["F", "2a", 0.8194, 0, 0.6726], ["F", "4b", 0.0741, 0.2473, 0.6648], ["F", "4b", 0.2572, 0.2383, 0.0044], ["F", "4b", 0.4048, 0.2416, 0.3305]], "relaxed_in": "r²SCAN+U (U = 2.3 eV on Co)", "before_relaxation": {"source": "a calculated one from the Alexandria database", "space_group": "P-3m1", "cell": {"a": 5.901, "c": 7.202}, "sites": [["Rb", "1a", 0, 0, 0], ["Rb", "2d", "1/3", "2/3", 0.3283], ["Cu", "2d", "1/3", "2/3", 0.8364], ["Co", "1b", 0, 0, 0.5], ["F", "3e", 0.5, 0, 0], ["F", "6i", 0.1623, 0.8377, 0.6582]]}}, "notes_on_the_results": {"notes": ["The crystal's relaxation began in space group P-3m1 with 15 atoms in the primitive cell, and didn't keep that symmetry.", "Through its 6 F, each Cu shares corners with 3 Cu (Cu–F–Cu 177°) and 3 Co. Through its 6 F, Co shares corners with 6 Cu. That count leaves out Rb.", "Occupations of the d shells' natural orbitals, out of 1 for each spin, with U = 2.3 eV on Co: Co, majority 1.00 × 3, 0.99, 0.98 and minority 1.00 × 2, 0.09 × 2, 0.03.", "The electrons with a U may settle in several states, and this is the lowest that a search found in this cell. The orbitals with a U have less symmetry than the starting structure, and the atoms were free to follow.", "The band gap is indirect, from a point near k = (0, 0.56, 0) to the zone-boundary point k = (0.5, 0.5, 0). Both edges of the gap belong to the majority spin. The least direct gap within one spin lies at a point near k = (0, 0.51, 0). Here k is in the reciprocal axes of the conventional cell.", "The crystal has moments on Cu, which has no U, and in our tests on such compounds the gap in r²SCAN+U was typically a third of HSE06's."]}, "run_times": {"relaxation_and_ground_state": ["The learned potential PET-OMat, first guess at the structure, which DFT may not use (15 atoms): 7 s on 4 vCPUs (AMD EPYC).", "r²SCAN+U single point, 2 runs (15 atoms, 4×4×4 k-mesh, spin-polarised): 44 s to 1.7 min each on 4 vCPUs (Intel Xeon).", "r²SCAN+U search for the lowest filling of the orbitals, 3 runs (spin-polarised, light settings): from 96 s (30 atoms, 9 k-points) to 10 min (15 atoms, 18 k-points) on 4 vCPUs (Intel Xeon), summing to 16 min.", "r²SCAN+U single point, 12 runs: from 19 s (15 atoms, 84 k-points, light settings) to 78 s (15 atoms, 84 k-points, spin-polarised, light settings) on 4 vCPUs (Intel Xeon), summing to 9.3 min.", "r²SCAN+U single point, 36 runs (spin-polarised): from 9 s (15 atoms, 80 k-points, light settings) to 2.0 min (30 atoms, 120 k-points) on 16 vCPUs, summing to 22 min.", "r²SCAN+U relaxation, 16 runs (spin-polarised): from 10 s (15 atoms, 84 k-points, 4 steps) to 5.4 min (30 atoms, 96 k-points, 17 steps) on 16 vCPUs, summing to 29 min.", "r²SCAN+U single point with band energies, 2 runs (15 atoms, 240 k-points, spin-polarised): 38 s (bands at 17 k-points) and 57 s (bands at 164 k-points) on 16 vCPUs (Intel Xeon).", "Together these used 16 vCPU-hours."]}}